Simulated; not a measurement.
{"formula": "Tb2Ni2In", "space_group": "P4/mbm", "property": "Bader charges", "method": {"name": "r²SCAN, with Bader's analysis of the density", "program": "our DFT code", "known_error": "In our tests on ten compounds of lanthanides with 4f in the core, our DFT code's charge on the lanthanide was 0.03 to 0.08 e higher than VASP's, and no other element's differed by more."}, "notes": ["A Bader charge is not an oxidation state: in a salt it's usually smaller, and in an alloy it also counts how the atoms share the space.", "Our own script averages the atoms' charges, and gives any maximum of the density on a bond between two like atoms of a non-metal or metalloid to those atoms.", "Electrons between the atoms, as in an electride, count as an atom's unless the density has a maximum there.", "The remaining notes are on the crystal's structure and ground state.", "A real form can lie above another if it is made at high pressure or temperature. DFT can also misrank two forms, as r²SCAN puts rutile above anatase, and hcp Co above bcc.", "Tb is calculated as trivalent, with its 4f electrons held in the core, so their moment and levels are left out. Its PAW file is pslibrary's, regenerated with an added f projector that was set by agreement with VASP."], "structure": {"cell": {"a": 7.372, "c": 3.643}, "sites": [["Tb", "4g", 0.1764, 0.6764, 0], ["Ni", "4h", 0.3822, 0.8822, 0.5], ["In", "2b", 0, 0, 0.5]], "relaxed_in": "r²SCAN", "starting_structure": "a calculated one from the Materials Project"}, "values": {"mean_charges_e": {"Tb": 1.4, "Ni": -1.06, "In": -0.67}, "mean_basin_volumes_Å3": {"Tb": 17.3, "Ni": 19.0, "In": 26.4}}, "ground_state": {"method": "r²SCAN", "program": "our DFT code", "energy_above_hull_meV_per_atom": 28, "magnetic_order_without_4f_moments": "none"}, "notes_on_the_results": {"notes": ["The remaining notes are on the crystal's structure and ground state.", "The crystal lies 28 meV per atom above another structure of this formula, one from the Materials Project in space group Cmmm."]}, "run_times": {"this_property": ["Our DFT code, r²SCAN single point with Bader charges (10 atoms, 448 k-points): 43 s on 4 vCPUs (AMD EPYC)."]}}